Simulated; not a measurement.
{"formula": "CoW(PO4)2", "space_group": "P2_1/m", "property": "Bader charges", "method": {"name": "r²SCAN+U (U = 2.3 eV on Co and 3 eV on W), with Bader's analysis of the density", "program": "our DFT code", "known_error": "In our tests on over 100 crystals, our DFT code's and VASP's mean charges of an element differed by 0.01 e in the median, and by about 0.3 e at most, in perchlorates, where our DFT code's match a calculation with all the electrons."}, "notes": ["Sites are numbered by element in the order of the structure's list, and are given only where an element's atoms differ by 0.05 e or more.", "A Bader charge is not an oxidation state: in a salt it's usually smaller, and in an alloy it also counts how the atoms share the space.", "Our own script averages the atoms' charges, and gives any maximum of the density on a bond between two like atoms of a non-metal or metalloid to those atoms.", "The values leave out spin–orbit coupling.", "The remaining notes are on the crystal's structure and ground state.", "The gap in r²SCAN+U may be too narrow, but a U on Mo or W can also open a gap in a crystal that is really a metal.", "The magnetic orders were compared without spin–orbit coupling, which is strong on W, and can change which is lowest.", "r²SCAN+U can choose the wrong magnetic order, or give one to a crystal that really has none."], "caution": "The crystal's structure or ground state is in some doubt; see the notes after the results.", "values": {"mean_charges_e": {"Co": 1.5, "W": 2.6, "P": 3.87, "O": -1.48}, "charges_of_unlike_sites_e": {"O1": -1.5, "O2": -1.52, "O3": -1.49, "O4": -1.51, "O5": -1.44, "O6": -1.46}, "mean_basin_volumes_Å3": {"Co": 9.9, "W": 11.7, "P": 2.8, "O": 14.4}}, "structure": {"cell": {"a": 4.842, "b": 5.881, "c": 9.991, "beta": 91.99}, "sites": [["Co", "2e", 0.0782, 0.25, 0.2173], ["W", "2e", 0.4293, 0.25, 0.7203], ["P", "2e", 0.6076, 0.25, 0.4113], ["P", "2e", 0.8722, 0.25, 0.9103], ["O", "2e", 0.1766, 0.25, 0.8807], ["O", "2e", 0.3004, 0.25, 0.3887], ["O", "2e", 0.692, 0.25, 0.5588], ["O", "2e", 0.8283, 0.25, 0.0576], ["O", "4f", 0.2536, 0.5434, 0.6626], ["O", "4f", 0.2855, 0.5514, 0.1668]], "relaxed_in": "r²SCAN+U (U = 2.3 eV on Co and 3 eV on W)", "starting_structure": "a calculated one from the Materials Project"}, "ground_state": {"method": "r²SCAN+U", "program": "our DFT code", "energy_above_hull_meV_per_atom": 56, "magnetic_order": "antiferromagnetic"}, "notes_on_the_results": {"notes": ["The remaining notes are on the crystal's structure and ground state.", "The lowest calculated mixture of competing phases rests on the fitted energy of W, with which that metal's compounds are usually off by 0.1 eV for each of its atoms, and seldom by over 0.3. Alloys and other metal-rich compounds of W are left out in r²SCAN+U, and one of them might lower the mixture."]}, "run_times": {"this_property": ["Our DFT code, r²SCAN+U single point with Bader charges (24 atoms, 140 k-points, spin-polarised): 68 s on 16 vCPUs (AMD EPYC)."]}}